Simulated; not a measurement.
{"formula": "InGaRhS4", "space_group": "Imma", "property": "electric field gradients and quadrupole couplings", "method": {"name": "r²SCAN", "program": "dft", "known_error": "In our tests on 74 crystals, 83 quadrupole couplings of various elements lay typically 10% from the measured ones, and within 25% four times in five, though small ones can be far off."}, "notes": ["The gradients are for atoms at rest. Vzz is the tensor's principal value of largest size. A coupling is the size of eQVzz/h, for the isotope's tabulated quadrupole moment Q (Stone, IAEA, INDC(NDS)-0833, 2021). A site's number counts its element's sites in the structure's order.", "Spin–orbit coupling is left out, which can move the gradients at and beside In. In our tests it moved some heavy elements' by next to nothing, and Bi's in Bi₂Se₃ by over half."], "caution": "Some of these results are doubtful; see the notes after them.", "structure": {"cell": {"a": 7.304, "b": 7.483, "c": 10.125}, "sites": [["In", "4a", 0, 0, 0], ["Ga", "4e", 0, 0.25, 0.6334], ["Rh", "4c", 0.25, 0.25, 0.25], ["S", "8h", 0, 0.0353, 0.2531], ["S", "8i", 0.2479, 0.25, 0.0126]], "relaxed_in": "r²SCAN", "starting_structure": "a calculated one from the Alexandria database"}, "values": {"sites": {"In": {"Vzz_1e21_V_per_m2": -3.86, "asymmetry": 0.22, "isotope": "115In", "quadrupole_coupling_size_MHz": 72.0, "highest_NQR_line_MHz": 12.0}, "Ga": {"Vzz_1e21_V_per_m2": 0.53, "asymmetry": 0.53, "Vzz_axis": "along a", "isotope": "69Ga", "quadrupole_coupling_size_MHz": 2.18, "highest_NQR_line_MHz": 1.14}, "Rh": {"Vzz_1e21_V_per_m2": -1.0, "asymmetry": 0.22}, "S1": {"Vzz_1e21_V_per_m2": 8.1, "asymmetry": 0.66, "isotope": "33S", "quadrupole_coupling_size_MHz": 13.6, "highest_NQR_line_MHz": 7.27}, "S2": {"Vzz_1e21_V_per_m2": 7.56, "asymmetry": 0.64, "isotope": "33S", "quadrupole_coupling_size_MHz": 12.7, "highest_NQR_line_MHz": 6.76}}}, "ground_state": {"method": "r²SCAN", "program": "dft", "energy_above_hull_meV_per_atom": 84, "magnetic_order": "none"}, "notes_on_the_results": {"notes": ["By Löwdin's projections, Ga's p orbital along the axis of Vzz holds 0.51 electrons, and the two across it 0.54 each on average. These counts move charge from anions to cations, so they compare only between sites with like neighbours, and to about 0.03 electron. In our tests an imbalance of under 0.2 electron followed the gradient poorly.", "At In, Rh, S1 and S2, a coarser mesh of k-points may change the gradient by up to a quarter, or by 0.04 × 10²¹ V/m² where it is small."]}, "run_times": {"this_property": ["r²SCAN single point with electric field gradients, 2 runs (14 atoms): 12 s (7×7×7 k-mesh) and 18 s (9×9×9 k-mesh) on 16 vCPUs (AMD EPYC).", "r²SCAN single point (14 atoms, 7×7×7 k-mesh): 14 s on 16 vCPUs (AMD EPYC).", "Together these used 12 vCPU-minutes."]}}